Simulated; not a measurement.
{"formula": "Bi2Te3", "space_group": "R-3m", "property": "lattice thermal conductivity", "of": {"temperature_K": 300}, "method": {"name": "the phonons' Boltzmann equation with three-phonon, four-phonon and isotope scattering, and wave-like tunnelling between branches, on forces from r²SCAN+rVV10", "program": "The DFT code, phono3py 4.13 and FourPhonon 1.3, with our own scripts for the force constants", "known_error": "In our test of r²SCAN+rVV10 near 300 K on 14 crystals of layers or chains, and none of molecules, it was typically a factor of 1.4 from the measured value, and mostly too high."}, "notes": ["The conductivity is a mean over directions, for the perfect lattice as it is at 0 K, whether or not that survives to this temperature.", "The force constants were fitted to the forces in 114 randomly displaced supercells, with Born charges found by perturbation theory with r²SCAN.", "Across weak bonds the value is the least sure: in three layered crystals, other random supercells moved it by 11 to 24%, and the ratio of the best direction to the worst by up to 37%.", "The strongest bonds set the cubic forces' share, which says little of a loosely held atom.", "The carriers' medians are weighted by the heat that each mode carries, and that of the free path needn't be the product of the other two. These medians follow whichever modes still carry the heat, so more scattering can raise them.", "The carriers' speed along a direction is only its part that way, and the figures that name no direction are of the mean.", "Branches are counted from the lowest at each wavevector.", "The phonons' mesh has 2,601 wavevectors, and a listed mode's share of the heat is that of all its equivalent wavevectors together. The modes nearest Γ also stand for the longer waves that the mesh misses, so their shares, and those of the lowest frequencies, depend on the mesh.", "Tunnelling between branches is in the conductivity, and is left out of the shares of the heat and of the medians. Tunnelling isn't calculated again for any figure in grains, with one isotope or without four-phonon scattering.", "The grains' walls are taken to scatter every phonon.", "Wavevectors q are in the reciprocal axes of the conventional cell.", "The vibrations are calculated without spin–orbit coupling, which can shift them with such heavy atoms.", "The remaining notes are on the crystal's structure and ground state.", "The ground state's two gaps alone don't show whether spin–orbit coupling has inverted the bands.", "Without spin–orbit coupling, the gap in r²SCAN+rVV10 of a compound of Pb, Bi or Po can be far wider than the real one, as it is in PbTe and Bi₂Te₃.", "With spin–orbit coupling a gap in r²SCAN+rVV10 is usually too narrow, unless the bands are inverted, so it needn't be nearer the real one than the gap without."], "caution": "The crystal's structure or ground state is in some doubt; see the notes after the results.", "values": {"conductivity_W_per_m_K": 1.7, "conductivity_by_axis_W_per_m_K": {"a": 2.2, "b": 2.2, "c": 0.74}, "isotopically_pure_conductivity_W_per_m_K": 1.7, "conductivity_in_100_nm_grains_W_per_m_K": 1.2, "lattice_thermal_diffusivity_mm2_per_s": 1.5, "isochoric_heat_capacity_MJ_per_m3_K": 1.16, "heat_carriers": {"median_free_path_nm": 24, "median_speed_km_per_s": 1.2, "median_lifetime_ps": 19, "percent_of_heat_capacity_that_carries_half_the_heat": 2.3}, "heat_carriers_along_the_best_direction": {"median_speed_km_per_s": 0.99, "median_lifetime_ps": 18, "percent_of_heat_capacity_that_carries_half_the_heat": 1.6}, "heat_carriers_along_the_worst_direction": {"median_speed_km_per_s": 0.71, "median_lifetime_ps": 46, "percent_of_heat_capacity_that_carries_half_the_heat": 0.19}, "frequency_below_which_heat_is_carried_cm-1": {"50%": 27, "90%": 89}, "percent_of_heat_by_frequency_cm-1": {"0 to 20": 38, "20 to 40": 34, "40 to 60": 13, "60 to 80": 3, "80 to 100": 5, "100 to 120": 4, "over 120": 3}, "percent_of_heat_by_branch": {"1": 27, "2": 23, "3": 27, "4": 3, "5": 4, "6": 2, "7 to 15": 14}, "modes_that_carry_the_most_heat": [{"branch": 3, "at": "q = (1/17, 0, 1/3)", "equivalent_wavevectors": 6, "frequency_cm-1": 15, "speed_km_per_s": 2.4, "lifetime_ps": 130, "percent_of_heat": 4.2}, {"branch": 3, "at": "q = (1/17, 0, 0)", "equivalent_wavevectors": 6, "frequency_cm-1": 15, "speed_km_per_s": 2.9, "lifetime_ps": 69, "percent_of_heat": 4.1}, {"branch": 3, "at": "q = (0, 0, 1/3)", "equivalent_wavevectors": 2, "frequency_cm-1": 7, "speed_km_per_s": 2.0, "lifetime_ps": 380, "percent_of_heat": 2.4}, {"branch": 2, "at": "q = (0, 1/17, 1/3)", "equivalent_wavevectors": 6, "frequency_cm-1": 8, "speed_km_per_s": 1.3, "lifetime_ps": 240, "percent_of_heat": 2.3}, {"branch": 2, "at": "q = (1/17, 0, 0)", "equivalent_wavevectors": 6, "frequency_cm-1": 9, "speed_km_per_s": 1.8, "lifetime_ps": 94, "percent_of_heat": 2.0}, {"branch": 1, "at": "q = (1/17, 0, 0)", "equivalent_wavevectors": 6, "frequency_cm-1": 8, "speed_km_per_s": 1.7, "lifetime_ps": 93, "percent_of_heat": 1.9}, {"branch": 1, "at": "q = (0, 1/17, 1/3)", "equivalent_wavevectors": 6, "frequency_cm-1": 7, "speed_km_per_s": 1.0, "lifetime_ps": 240, "percent_of_heat": 1.4}, {"branch": 3, "at": "q = (0, 1/17, 1/3)", "equivalent_wavevectors": 6, "frequency_cm-1": 19, "speed_km_per_s": 2.6, "lifetime_ps": 37, "percent_of_heat": 1.4}], "heat_capacity_weighted_anharmonic_linewidth_percent_of_frequency": 2.1, "cubic_forces_at_classical_thermal_displacements_percent_of_harmonic": 21, "four_phonon_percent_of_heat_carrying_phonons_scattering": 9, "tunnelling_percent_of_conductivity": 5}, "measured": ["The measured thermal conductivity of the lattice is 1.65 W/(m K), in the basal plane, at 300 K, on a single crystal or an oriented polycrystal (quoted by Witting et al., Research, 2020).", "Defects scatter too, so a real sample's value tends to lie below a perfect crystal's.", "Measured: thermal conductivity 2 W/(m K) (bulk).", "Measured: thermal conductivity 2 W/(m K) (single crystal, 2.3e+19 carriers per cm³, in the basal plane, 300 K, n-type).", "Measured: thermal conductivity 1.29 W/(m K) (single crystal, along c).", "Measured: thermal conductivity 3 W/(m K) (trigonal, polycrystal, 298 K).", "Measured: thermal conductivity 0.7 W/(m K) (along c, 300 K, lattice part).", "Measured: thermal conductivity 1.5 W/(m K).", "Measured: thermal conductivity 1.5 W/(m K) (in the basal plane, 300 K, lattice part)."], "structure": {"cell": {"a": 4.393, "c": 31.47}, "sites": [["Bi", "6c", 0, 0, 0.3982], ["Te", "3a", 0, 0, 0], ["Te", "6c", 0, 0, 0.2141]], "relaxed_in": "r²SCAN+rVV10", "starting_structure": "a measured one from the Crystallography Open Database"}, "ground_state": {"method": "r²SCAN+rVV10", "program": "dft", "energy_above_hull_meV_per_atom": 0, "magnetic_order": "none"}, "notes_on_the_results": {"notes": ["The conductivity would be 10% higher without four-phonon scattering, and 2% lower in the relaxation-time approximation.", "Our own correction for the longest sound waves, which phono3py's mesh samples poorly, gives 9% of the conductivity.", "A separate calculation of its harmonic spectrum, by frozen waves, found no imaginary mode at its own wavevectors.", "The remaining notes are on the crystal's structure and ground state.", "Learned potentials relaxed some other structures of this formula and put them higher, and DFT didn't calculate them, so one may still be lower."]}, "run_times": {"this_property": ["Drawing of randomly displaced supercells: 1 s on 4 vCPUs (AMD EPYC).", "r²SCAN+rVV10 single point, 72 runs: from 15 s (25 atoms, 12 k-points) to 56 s (30 atoms, 2×2×2 k-mesh) on 16 vCPUs, summing to 32 min.", "r²SCAN+rVV10 single point, 46 runs: from 41 s (20 atoms, 2×2×2 k-mesh) to 2.5 min (25 atoms, 8 k-points) on 4 vCPUs (AMD EPYC), summing to 59 min.", "r²SCAN DFPT permittivity and Born charges with their ground state (5 atoms, 338 k-points, 4,096-point k-mesh for the field's response in a reduced basis): 35 min on 32 vCPUs (Intel Xeon).", "phono3py and FourPhonon, phonon Boltzmann transport with three-phonon scattering and randomly sampled four-phonon processes, after a fit of force constants to given forces (5 atoms, 2,601 three-phonon q-points): 4.2 min on 16 vCPUs (AMD EPYC).", "Together these used 32 vCPU-hours."]}}